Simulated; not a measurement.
{"formula": "Y4Ga3Sn", "space_group": "Pmm2", "property": "electric field gradients and quadrupole couplings", "method": {"name": "r²SCAN", "program": "dft", "known_error": "In our tests on 74 crystals, none a known magnet or with a U, 83 quadrupole couplings lay typically 10% from the measured ones, but small ones can be far off, and in four salts with nearly degenerate d orbitals Fe's Mössbauer splittings were mostly 1.6 to 3 times too large."}, "notes": ["The gradients are for atoms at rest. Vzz is the tensor's principal value of largest size. A coupling is the size of eQVzz/h, for the isotope's tabulated quadrupole moment Q (Stone, IAEA, INDC(NDS)-0833, 2021). A site's number counts its element's sites in the structure's order.", "Spin–orbit coupling is left out, which can move the gradients at and beside Sn. In our tests it moved some heavy elements' by next to nothing, and Bi's in Bi₂Se₃ by over half.", "The gradients are those of the magnetic state, whose order, uneven filling of the orbitals or slight distortion can give a site a gradient or an asymmetry that the structure's symmetry forbids. Where it makes a site's atoms differ, the largest is given. An NQR line leaves out the hyperfine field of that order, which would split it."], "caution": "Some of these results are doubtful; see the notes after them.", "values": {"sites": {"Y1": {"Vzz_1e21_V_per_m2": 1.51, "asymmetry": 0.42}, "Y2": {"Vzz_1e21_V_per_m2": 1.67, "asymmetry": 0.79}, "Y3": {"Vzz_1e21_V_per_m2": 2.51, "asymmetry": 0.14}, "Y4": {"Vzz_1e21_V_per_m2": -2.03, "asymmetry": 0.04}, "Ga1": {"Vzz_1e21_V_per_m2": -3.11, "asymmetry": 0.89, "Vzz_axis": "along b", "isotope": "69Ga", "quadrupole_coupling_size_MHz": 12.8, "highest_NQR_line_MHz": 7.22}, "Ga2": {"Vzz_1e21_V_per_m2": -5.3, "asymmetry": 0.5, "Vzz_axis": "along b", "isotope": "69Ga", "quadrupole_coupling_size_MHz": 21.9, "highest_NQR_line_MHz": 11.4}, "Ga3": {"Vzz_1e21_V_per_m2": 3.45, "asymmetry": 0.87, "Vzz_axis": "along a", "isotope": "69Ga", "quadrupole_coupling_size_MHz": 14.3, "highest_NQR_line_MHz": 7.97}, "Sn": {"Vzz_1e21_V_per_m2": -10.0, "asymmetry": 0.18}}}, "structure": {"cell": {"a": 4.114, "b": 4.394, "c": 10.985}, "sites": [["Y", "1a", 0, 0, 0], ["Y", "1b", 0, 0.5, 0.4908], ["Y", "1c", 0.5, 0, 0.7091], ["Y", "1d", 0.5, 0.5, 0.2228], ["Ga", "1a", 0, 0, 0.281], ["Ga", "1b", 0, 0.5, 0.767], ["Ga", "1c", 0.5, 0, 0.4288], ["Sn", "1d", 0.5, 0.5, 0.9313]], "relaxed_in": "r²SCAN", "starting_structure": "a calculated one from the Alexandria database"}, "ground_state": {"method": "r²SCAN", "program": "dft", "energy_above_hull_meV_per_atom": 10, "magnetic_order": "ferromagnetic", "kind_of_order_is_decided_in_this_method": false}, "notes_on_the_results": {"notes": ["By Löwdin's projections, Ga1's p orbital along the axis of Vzz holds 0.95 electrons, and the two across it 0.82 each on average; Ga2's p orbital along the axis of Vzz holds 0.98 electrons, and the two across it 0.78 each on average; Ga3's p orbital along the axis of Vzz holds 0.75 electrons, and the two across it 0.92 each on average. These counts move charge from anions to cations, so they compare only between sites with like neighbours, and to about 0.03 electron. In our tests an imbalance of under 0.2 electron followed the gradient poorly.", "At Y1, Y2, Y3, Y4 and Sn, a coarser mesh of k-points may change the gradient by up to a quarter, or by 0.04 × 10²¹ V/m² where it is small.", "Where the asymmetry is near 1, Vzz's sign and axis say little.", "The remaining notes are on the crystal's structure and ground state.", "The magnetic order is undecided, since the lowest states are too close to rank with confidence. DFT often gives a metal weak moments that the real one lacks, so this one's may not be real."]}, "run_times": {"this_property": ["r²SCAN single point with electric field gradients, 2 runs (8 atoms, spin-polarised): 67 s (880 k-points) and 3.0 min (1,920 k-points) on 16 vCPUs (AMD EPYC).", "r²SCAN single point (8 atoms, 432 k-points, spin-polarised): 54 s on 16 vCPUs (AMD EPYC).", "Together these used 81 vCPU-minutes."]}}